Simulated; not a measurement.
{"formula": "BaNiAs", "space_group": "Pnma", "property": "orbital make-up of the electronic states", "method": {"name": "r²SCAN+rVV10, with Löwdin's projections of the states", "program": "our DFT code", "known_error": "In our tests on 61 crystals, our DFT code and VASP agreed within 0.05 eV on a centre and 1 point on a share nine times in ten, but another choice of orbitals often changes a share by 10 to 60% of itself, and typically moves a centre by 0.1 eV, or by 0.3 for an early metal's d and 0.7 for a metal's p."}, "notes": ["Our DFT code projects the states on free atoms' orbitals, made orthogonal by Löwdin's method, and our own script averages over energy, so counts and shares are approximate.", "A shell's centre is the mean energy of the middle 80% of its filled states, over all its element's atoms, and its marks are the means around their 10% and 90% points. Its count includes its share of the bonds, so a formally empty shell has one too.", "Energies are from the Fermi level, and states are counted down to −12 eV, or −17 for Ba 5p, As 4s and As 4p. A shell may have gaps between its marks, so its centre is a mean and needn't be a level. Weight in a distant band can pull a mark far out, and the centre too.", "Densities of states are of both spins, and are converged to about 5%, except beside narrow peaks and in dips. Those at the Fermi level are averaged over about 0.1 eV, so beside a steep edge they take in its tail.", "The rest of the states lies in shells that aren't named, such as most elements' outer s, or in no orbital, as between the atoms. Most metals' empty p shells aren't projected on, so their neighbours' counts and shares take in part of that weight.", "The empty d shell of Ba is projected on for the shares, and not for the counts.", "The d shell of Ba is wide enough to take in part of the neighbours' states, so its weight at the Fermi level can be too high.", "These states are calculated without spin–orbit coupling, which would split Ba 5p."], "caution": "The crystal's structure or ground state is in some doubt; see the notes after the results.", "values": {"filled_shells": {"Ba 5p": {"electrons_per_atom": 6.0, "centre_eV": -13.96, "lower_mark_eV": -14.4, "upper_mark_eV": -13.2}, "Ni 3d": {"electrons_per_atom": 9.0, "centre_eV": -1.77, "lower_mark_eV": -3.5, "upper_mark_eV": -0.7}, "As 4s": {"electrons_per_atom": 1.7, "centre_eV": -11.09, "lower_mark_eV": -12.4, "upper_mark_eV": -8.7}, "As 4p": {"electrons_per_atom": 4.5, "centre_eV": -3.15, "lower_mark_eV": -4.9, "upper_mark_eV": -0.7}}, "states_at_the_fermi_level_per_eV_per_atom": 0.8, "mean_states_per_eV_per_atom_in_ranges_from_the_fermi_level": {"−1.5 to 0 eV": 1.14, "−0.3 to 0 eV": 0.75, "0 to 0.3 eV": 0.62, "0 to 1.5 eV": 0.46}, "shares_at_the_fermi_level_percent": {"Ni 3d": 41, "Ba 5d": 26, "As 4p": 25, "As 4s": 1, "the rest": 7}, "states_at_the_fermi_level_per_eV_per_atom_of_its_element": {"Ba 5d": 0.61, "Ni 3d": 0.99, "As 4s": 0.018, "As 4p": 0.6}}, "structure": {"cell": {"a": 7.671, "b": 4.112, "c": 9.488}, "sites": [["Ba", "4c", 0.0148, 0.25, 0.2027], ["Ni", "4c", 0.404, 0.25, 0.9844], ["As", "4c", 0.2072, 0.25, 0.5489]], "relaxed_in": "r²SCAN+rVV10", "starting_structure": "a calculated one from the Alexandria database"}, "ground_state": {"method": "r²SCAN+rVV10", "program": "our DFT code", "energy_above_hull_meV_per_atom": 60, "magnetic_order": "none"}, "notes_on_the_results": {"notes": ["Within 1.5 eV of the Fermi level the density of states, per eV and atom and averaged over about 0.1 eV, is highest (3.13) at the lower end of that range. Within 1.5 eV of the Fermi level it is lowest (0.19) at +0.35 eV.", "The remaining notes are on the crystal's structure and ground state.", "Another structure of this formula, one built by analogy with a form of BaPtAs, in space group P2_13, lies 17 meV per atom below the crystal."]}, "run_times": {"this_property": ["Our DFT code, r²SCAN+rVV10 single point with density of states, 2 runs (12 atoms, 180 k-points, 1,008-point k-mesh for the density of states): 49 to 52 s each on 16 vCPUs (Intel Xeon).", "Of these, the runs added for the analysis of the shells (methods run: r²SCAN+rVV10) used 13 vCPU-minutes.", "Of these, the runs added for the analysis of the Fermi level (methods run: r²SCAN+rVV10) used 14 vCPU-minutes.", "A calculation may also rest on runs that weren't added for it."]}}